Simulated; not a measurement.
{"formula": "SrPd", "space_group": "Cmcm", "property": "Bader charges", "method": {"name": "r²SCAN, with Bader's analysis of the density", "program": "our DFT code", "known_error": "In our tests on over 100 crystals, our DFT code's and VASP's mean charges of an element differed by 0.01 e in the median, and by about 0.3 e at most, in perchlorates, where our DFT code's match a calculation with all the electrons."}, "notes": ["A Bader charge is not an oxidation state: in a salt it's usually smaller, and in an alloy it also counts how the atoms share the space.", "Our own script averages the atoms' charges, and gives any maximum of the density on a bond between two like atoms of a non-metal or metalloid to those atoms.", "Electrons between the atoms, as in an electride, count as an atom's unless the density has a maximum there."], "values": {"mean_charges_e": {"Sr": 1.3, "Pd": -1.3}, "mean_basin_volumes_Å3": {"Sr": 20.9, "Pd": 33.4}}, "structure": {"cell": {"a": 4.244, "b": 11.335, "c": 4.514}, "sites": [["Sr", "4c", 0, 0.139, 0.25], ["Pd", "4c", 0, 0.429, 0.25]], "relaxed_in": "r²SCAN", "starting_structure": "a calculated one from the Materials Project"}, "ground_state": {"method": "r²SCAN", "program": "our DFT code", "energy_above_hull_meV_per_atom": 0, "magnetic_order": "none"}, "run_times": {"this_property": ["Our DFT code, r²SCAN single point with Bader charges (4 atoms, 1,944 k-points): 31 s on 4 vCPUs (Intel Xeon)."]}}